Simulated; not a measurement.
{"formula": "Cs2PaI6", "space_group": "Fm-3m", "property": "Bader charges", "method": {"name": "r²SCAN+rVV10, with Bader's analysis of the density", "program": "our DFT code", "known_error": "In our tests on over 100 crystals, our DFT code's and VASP's mean charges of an element differed by 0.01 e in the median, and by about 0.3 e at most, in perchlorates, where our DFT code's match a calculation with all the electrons."}, "notes": ["A Bader charge is not an oxidation state: in a salt it's usually smaller, and in an alloy it also counts how the atoms share the space.", "Our own script averages the atoms' charges, and gives any maximum of the density on a bond between two like atoms of a non-metal or metalloid to those atoms.", "The values leave out spin–orbit coupling.", "The remaining notes are on the crystal's structure and ground state.", "Few compounds of Pa have been made, so a missing competing phase is likelier than usual.", "A partly filled 5f shell has several states in r²SCAN, and a calculation can end in one that is up to 0.1 eV per atom above the lowest, with another gap and another ranking of the magnetic orders.", "r²SCAN puts the filled 5f levels of protactinium too high and the empty ones too low, so the real gap may be much wider than r²SCAN's, as it was by 1.5 to 2 eV in our tests of three dioxides.", "With spin–orbit coupling a gap in r²SCAN+rVV10 is usually too narrow, so it needn't be nearer the real one than the gap without.", "r²SCAN+rVV10 can choose the wrong magnetic order, or give one to a crystal that really has none."], "caution": "The crystal's structure or ground state is in some doubt; see the notes after the results.", "structure": {"cell": {"a": 11.873}, "sites": [["Cs", "8c", 0.25, 0.25, 0.25], ["Pa", "4a", 0, 0, 0], ["I", "24e", 0.2544, 0, 0]], "relaxed_in": "r²SCAN+rVV10", "starting_structure": "a calculated one from the Open Quantum Materials Database"}, "values": {"mean_charges_e": {"Cs": 0.85, "Pa": 2.09, "I": -0.63}, "mean_basin_volumes_Å3": {"Cs": 42.5, "Pa": 22.0, "I": 51.9}}, "ground_state": {"method": "r²SCAN+rVV10", "program": "our DFT code", "energy_above_hull_meV_per_atom": 0, "magnetic_order": "antiferromagnetic"}, "notes_on_the_results": {"notes": ["The remaining notes are on the crystal's structure and ground state.", "The ground state's moments on protactinium are the spins alone, without the orbital moments that spin–orbit coupling brings. The real moments on protactinium, and their order, may be quite different, or they may vanish.", "The spins lie 8.4 Å or more apart and hardly couple, so they would be paramagnetic at all but the lowest temperatures.", "The ground state's band edges weren't searched for again with spin–orbit coupling, so its gap with that may be too wide."]}, "run_times": {"this_property": ["Our DFT code, r²SCAN+rVV10 single point with Bader charges (18 atoms, 64 k-points, spin-polarised): 55 s on 16 vCPUs (AMD EPYC)."]}}